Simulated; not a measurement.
{"material": "amorphous Ti₇₅Ta₂₅ oxide", "family": "optical oxide films and glasses", "design": {"base": "Ti", "second": "Ta", "second_percent": 25, "third": null, "third_percent": 0, "fourth": null, "fourth_percent": 0}, "nominal_atomic_percent": {"O": 68.0, "Ta": 8.0, "Ti": 24.0}, "method": "One cell of this glass, which learned potentials quenched from the melt and DFT then relaxed. One cell's values scatter about the glass's. Springs kept the hot anions from pairing. So fast a quench leaves more disorder than a real glass has, and the composition may really crystallise or unmix. VASP then calculated the cells in r²SCAN+rVV10 at one k-point, without spin. A learned potential proposes how the ions follow a strain or a field, and directions in which it slides are pinned. That can leave one cell's modulus a fifth too high. The moduli are Voigt's averages, an upper bound. Neighbours are counted within 1.32 times the cation's usual distance to its three nearest anions, and their means are over the cations. The mean bond length averages each kind of bond's median. The formation energy is from the elements' crystals and molecules, with no correction. The electrons' responses are plain r²SCAN's. The spectrum is of independent electrons on a finer mesh, with the empty bands raised by HSE06's shift. Tauc's line is fitted where α is 30,000 to 200,000 per cm, and no gap is given where it ends well below the cells' lowest transitions. The index is at 633 nm, from ε∞ in a finite field, with that spectrum's dispersion.", "check_against_measurements": {"summary": "Against measurements on dense films and bulk glasses of oxides and oxynitrides, this method's mean error, and its root-mean-square error in a change, were: density 1% low and 5% (45 cases); Young's modulus 18% low and 21% (29 cases); index 1% high and 3% (34 cases); dielectric constant κ 3% low and 37% (76 cases); Tauc gap 13% low and 23% (31 cases, and 1 with no value). Over amorphous materials of all sorts, they were 1% high and 2% for 50 bond lengths, and 1% high and 13% for 53 coordination numbers. No formation energy or thermal conductivity was compared.", "properties": {"density": {"bar": "met", "least_change_taken_as_resolved": "12%"}, "Young's modulus": {"bar": "missed, with an error in a change of 21% (23% among films), against a bar of 11% and 64% for predicting no change", "least_change_taken_as_resolved": "26%"}, "refractive index": {"bar": "missed, with an error in a change of 4.1% among films, against a bar of 3.5% and 19% for predicting no change", "least_change_taken_as_resolved": "7%"}, "dielectric constant κ": {"bar": "missed, with an error in a change of 37% (45% among films), against a bar of 15% and 90% for predicting no change", "least_change_taken_as_resolved": "57%"}, "Tauc gap": {"bar": "missed, with an error in a change of 23%, against a bar of 9% and 39% for predicting no change", "least_change_taken_as_resolved": "26%"}, "mean bond length": {"bar": "missed, with an error in a change of 2.7% among films, against a bar of 2% and 22% for predicting no change", "least_change_taken_as_resolved": "4%"}, "mean coordination number": {"bar": "missed, with an error in a change of 13% (15% among films), against a bar of 10% and 69% for predicting no change", "least_change_taken_as_resolved": "17%"}}}, "atoms_in_the_cell": {"O": 68, "Ta": 8, "Ti": 24}, "density_g_per_cm3": 5.291, "youngs_modulus_gpa": 125.932, "mean_coordination": 5.656, "mean_bond_length_angstrom": 1.948, "formation_energy_ev_per_atom": -3.217, "static_dielectric_constant": 29.711, "refractive_index": 2.389, "tauc_gap_ev": 4.135, "bulk_modulus_gpa": 115.305, "shear_modulus_gpa": 47.775, "electronic_dielectric_constant": 5.38, "hse06_gap_between_levels_at_gamma_ev": 4.256, "failures": [], "structure_from_the_learned_potential": {"cubic_cell_side_angstrom": 10.543, "positions_angstrom": {"O": [[3.319, 7.516, 2.736], [0.272, 2.078, 5.932], [1.728, 8.65, 8.132], [4.234, 9.262, 8.798], [6.178, 0.5, 4.103], [1.047, 6.16, 4.056], [10.219, 1.99, 1.973], [5.835, 4.68, 1.138], [8.54, 5.37, 2.972], [4.706, 1.592, 8.461], [10.356, 7.692, 9.724], [2.898, 4.911, 2.108], [2.853, 5.745, 9.911], [0.443, 6.658, 6.941], [3.653, 2.584, 6.018], [7.582, 8.653, 4.936], [6.235, 6.234, 5.048], [6.762, 7.212, 2.546], [5.812, 8.103, 6.751], [5.395, 1.243, 1.307], [8.855, 3.357, 7.042], [5.444, 4.572, 6.933], [2.273, 8.293, 5.122], [3.852, 9.756, 1.849], [1.976, 0.745, 7.151], [8.758, 3.895, 0.476], [0.483, 0.063, 4.498], [8.797, 0.542, 5.934], [3.688, 5.718, 5.16], [9.4, 7.71, 1.536], [9.54, 7.64, 3.938], [10.506, 10.158, 0.321], [7.862, 9.074, 10.022], [4.723, 2.9, 3.536], [7.249, 6.778, 10.191], [1.19, 4.512, 6.13], [9.889, 10.167, 8.227], [4.668, 0.01, 6.301], [7.999, 0.786, 0.54], [8.419, 7.589, 7.752], [9.879, 1.886, 9.49], [4.711, 3.99, 9.309], [8.803, 5.681, 5.626], [2.333, 8.159, 0.069], [4.744, 7.08, 0.728], [1.307, 3.305, 0.255], [0.165, 4.397, 2.369], [5.343, 6.732, 8.638], [7.218, 2.59, 2.368], [7.022, 10.045, 8.056], [7.458, 1.985, 8.718], [2.0, 1.298, 1.891], [8.673, 10.437, 3.114], [1.614, 2.833, 3.889], [10.307, 9.029, 6.108], [9.863, 4.911, 8.627], [9.062, 2.757, 4.157], [6.477, 9.401, 1.612], [3.295, 0.478, 4.134], [7.07, 4.372, 8.987], [1.011, 6.613, 1.414], [6.406, 2.296, 6.167], [2.401, 0.769, 10.024], [3.195, 6.746, 7.295], [4.835, 8.71, 4.129], [1.191, 9.113, 2.468], [2.201, 3.305, 8.272], [3.654, 2.878, 0.891]], "Ta": [[10.388, 8.166, 7.956], [6.843, 8.127, 8.498], [2.049, 6.422, 5.629], [2.685, 9.274, 3.547], [5.901, 3.031, 7.966], [8.329, 0.315, 9.263], [7.147, 0.596, 2.238], [0.648, 1.347, 0.306]], "Ti": [[9.288, 9.31, 4.514], [1.977, 2.803, 6.542], [9.966, 4.95, 6.762], [0.594, 8.402, 0.74], [10.347, 6.235, 2.767], [8.836, 3.582, 9.225], [3.52, 0.837, 0.969], [4.975, 6.214, 6.474], [5.359, 3.077, 1.873], [5.87, 5.452, 10.043], [5.103, 8.137, 2.202], [4.615, 1.552, 4.784], [3.709, 0.223, 7.85], [2.872, 3.921, 9.805], [0.17, 1.781, 3.878], [3.14, 7.766, 8.904], [5.891, 9.398, 5.351], [0.234, 0.29, 6.508], [7.726, 7.903, 1.055], [8.237, 2.225, 5.759], [2.894, 6.506, 1.202], [8.917, 3.672, 2.25], [7.772, 6.625, 4.354], [1.874, 3.446, 2.126]]}}, "structure_relaxed_by_dft": {"cubic_cell_side_angstrom": 10.496, "positions_angstrom": {"O": [[3.238, 7.548, 2.735], [0.309, 2.032, 5.915], [1.732, 8.61, 8.079], [4.269, 9.185, 8.794], [6.196, 0.523, 4.13], [1.023, 6.132, 4.017], [10.195, 1.957, 1.965], [5.826, 4.677, 1.153], [8.474, 5.345, 2.912], [4.7, 1.545, 8.531], [10.311, 7.607, 9.65], [2.892, 4.899, 2.04], [2.845, 5.772, 9.845], [0.443, 6.595, 6.875], [3.696, 2.6, 6.088], [7.542, 8.598, 4.936], [6.209, 6.185, 5.028], [6.713, 7.2, 2.577], [5.762, 8.052, 6.731], [5.377, 1.264, 1.35], [8.797, 3.289, 6.966], [5.426, 4.544, 6.917], [2.267, 8.268, 5.088], [3.805, 9.746, 1.893], [2.004, 0.74, 7.133], [8.71, 3.835, 0.462], [0.683, 0.032, 4.446], [8.82, 0.513, 5.792], [3.69, 5.685, 5.087], [9.323, 7.686, 1.5], [9.478, 7.603, 3.894], [10.347, 10.119, 0.23], [7.77, 9.044, 9.997], [4.705, 2.958, 3.577], [7.219, 6.729, 10.125], [1.209, 4.464, 6.063], [9.857, 10.1, 8.138], [4.658, 0.018, 6.331], [7.951, 0.818, 0.549], [8.373, 7.542, 7.694], [9.854, 1.871, 9.408], [4.675, 3.97, 9.288], [8.778, 5.631, 5.56], [2.313, 8.158, 0.064], [4.726, 7.065, 0.771], [1.289, 3.28, 0.257], [0.157, 4.376, 2.344], [5.271, 6.703, 8.625], [7.179, 2.596, 2.413], [7.046, 9.991, 7.979], [7.43, 1.96, 8.683], [2.013, 1.258, 1.866], [8.691, 10.415, 3.104], [1.618, 2.799, 3.864], [10.31, 8.973, 6.037], [9.816, 4.871, 8.543], [9.057, 2.766, 4.138], [6.429, 9.373, 1.649], [3.33, 0.545, 4.158], [7.022, 4.346, 8.941], [0.985, 6.594, 1.381], [6.348, 2.245, 6.154], [2.371, 0.735, 9.956], [3.168, 6.689, 7.242], [4.787, 8.707, 4.15], [1.123, 9.095, 2.397], [2.174, 3.306, 8.261], [3.637, 2.853, 0.895]], "Ta": [[10.33, 8.092, 7.889], [6.798, 8.089, 8.462], [2.045, 6.39, 5.572], [2.566, 9.351, 3.56], [5.857, 2.995, 7.954], [8.33, 0.303, 9.239], [7.13, 0.606, 2.245], [0.647, 1.329, 0.29]], "Ti": [[9.225, 9.267, 4.505], [1.995, 2.788, 6.533], [9.925, 4.871, 6.68], [0.551, 8.381, 0.708], [10.279, 6.22, 2.728], [8.783, 3.555, 9.172], [3.537, 0.83, 0.938], [4.943, 6.172, 6.432], [5.322, 3.105, 1.907], [5.819, 5.434, 10.0], [5.039, 8.137, 2.268], [4.648, 1.598, 4.814], [3.7, 0.193, 7.888], [2.843, 3.941, 9.787], [0.188, 1.733, 3.857], [3.129, 7.699, 8.862], [5.858, 9.382, 5.37], [0.304, 0.261, 6.484], [7.639, 7.853, 1.053], [8.168, 2.182, 5.682], [2.876, 6.538, 1.209], [8.866, 3.652, 2.249], [7.726, 6.603, 4.314], [1.861, 3.438, 2.117]]}}, "run_times": ["melt and quench on the learned potential PET-MAD-S 1.6 (with VASP's single points, to correct its pressure), 6 runs (100 atoms): 5,771 to 8,855 s each on 4 vCPUs (AMD EPYC).", "r²SCAN+rVV10 relaxation in VASP, 6 runs (100 atoms): 538 to 2,302 s each on 16 vCPUs (AMD EPYC, Intel Xeon).", "r²SCAN response to a field in VASP, 4 runs (100 atoms): 1,622 to 2,335 s each on 16 vCPUs (AMD EPYC).", "r²SCAN+rVV10 force constants in VASP, 4 runs (100 atoms): 566 to 874 s each on 16 vCPUs (AMD EPYC, Intel Xeon).", "r²SCAN+rVV10 elastic constants in VASP, 6 runs (100 atoms): 1,072 to 2,740 s each on 16 vCPUs (AMD EPYC, Intel Xeon).", "HSE06 levels in VASP, 4 runs (100 atoms): 188 to 280 s each on 16 vCPUs (AMD EPYC, Intel Xeon).", "r²SCAN optical spectrum in VASP, 4 runs (100 atoms): 549 to 1,086 s each on 16 vCPUs (AMD EPYC)."]}